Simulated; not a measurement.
{"formula": "CsK2TeF", "space_group": "P4/mmm", "property": "orbital make-up of the electronic states", "method": {"name": "r²SCAN+rVV10, with Löwdin's projections of the states", "program": "our DFT code", "known_error": "In our tests on 61 crystals, our DFT code and VASP agreed within 0.05 eV on a centre and 1 point on a share nine times in ten, but another choice of orbitals often changes a share by 10 to 60% of itself, and typically moves a centre by 0.1 eV, or by 0.3 for an early metal's d and 0.7 for a metal's p."}, "notes": ["Our DFT code projects the states on free atoms' orbitals, made orthogonal by Löwdin's method, and our own script averages over energy, so counts and shares are approximate.", "A shell's centre is the mean energy of the middle 80% of its filled states, over all its element's atoms, and its marks are the means around their 10% and 90% points. Its count includes its share of the bonds, so a formally empty shell has one too.", "What a shell has below the lowest energy that is counted, as in the 2s bands of N, O and F, is left out, so its count can be short.", "Energies are from the valence-band top, and states are counted down to −12 eV, or −17 for Cs 5p, K 3p and Te 5s. A shell may have gaps between its marks, so its centre is a mean and needn't be a level. Weight in a distant band can pull a mark far out, and the centre too.", "The shares of the highest filled and the lowest empty state are means over any states that are degenerate with them. Those within 0.3 eV can differ, since a flatter band nearby can outweigh that state.", "The empty d shell of Cs isn't projected on, so the other atoms' shares take in part of that weight.", "These states are calculated without spin–orbit coupling, which would split Cs 5p and Te 5p.", "The remaining notes are on the crystal's structure and ground state.", "The gap in r²SCAN+rVV10 is typically 20 to 30% too narrow, by our tests.", "With spin–orbit coupling a gap in r²SCAN+rVV10 is usually too narrow, so it needn't be nearer the real one than the gap without."], "caution": "Some of these results are doubtful; see the notes after them.", "structure": {"cell": {"a": 5.394, "c": 5.572}, "sites": [["Cs", "1a", 0, 0, 0], ["K", "2e", 0, 0.5, 0.5], ["Te", "1c", 0.5, 0.5, 0], ["F", "1b", 0, 0, 0.5]], "relaxed_in": "r²SCAN+rVV10", "starting_structure": "a calculated one from the Alexandria database"}, "values": {"filled_shells": {"Cs 5p": {"electrons_per_atom": 5.9, "centre_eV": -8.21, "lower_mark_eV": -8.7, "upper_mark_eV": -7.4}, "K 3p": {"electrons_per_atom": 6.0, "centre_eV": -14.21, "lower_mark_eV": -14.3, "upper_mark_eV": -14.1}, "Te 5s": {"electrons_per_atom": 1.8, "centre_eV": -9.13, "lower_mark_eV": -9.4, "upper_mark_eV": -8.0}, "Te 5p": {"electrons_per_atom": 5.3, "centre_eV": -0.59, "lower_mark_eV": -1.0, "upper_mark_eV": -0.2}, "F 2p": {"electrons_per_atom": 5.8, "centre_eV": -4.29, "lower_mark_eV": -4.7, "upper_mark_eV": -3.7}}, "shares_within_0.3_eV_of_the_valence_band_top_percent": {"Te 5p": 93, "the rest": 7}, "shares_within_0.3_eV_of_the_conduction_band_bottom_percent": {"Te 5s": 14, "Te 5p": 3, "the rest": 83}, "shares_of_the_highest_filled_state_percent": {"Te 5p": 97, "the rest": 3}, "shares_of_the_lowest_empty_state_percent": {"Te 5s": 15, "the rest": 85}}, "ground_state": {"method": "r²SCAN+rVV10", "program": "our DFT code", "energy_above_hull_meV_per_atom": 50, "magnetic_order": "none"}, "notes_on_the_results": {"notes": ["The highest energy at which Cs 5p holds most of the states is −7.75 eV, and the next band begins 3.15 eV above that. The highest energy at which K 3p holds most of the states is −14.05 eV, and the next band begins 4.55 eV above that.", "The rest of the states lies in shells that aren't named, such as most elements' outer s, or in no orbital, as between the atoms. At the conduction-band bottom it is so large that the named shells are a poor description. Most metals' empty p shells aren't projected on, so their neighbours' counts and shares take in part of that weight."]}, "run_times": {"this_property": ["Our DFT code, r²SCAN+rVV10 single point with density of states (5 atoms, 5×5×5 k-mesh, 1,210-point k-mesh for the density of states): 9 s on 16 vCPUs (Intel Xeon)."]}}